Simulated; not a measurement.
{"formula": "Cs3Pb2CuF9", "space_group": "C2/m", "property": "relaxed structure and formation energy", "method": {"name": "r²SCAN", "program": "dft", "known_error": "On oxides and halides in our tests, it missed measured formation enthalpies by 0.07 eV per atom and volumes by 1% on average. Its competing phases and elements may have used any of our builds. Put on one zero, their energies agreed within 0.13 meV per atom in nine of ten, but about one magnetic run in fifty ended in another state."}, "notes": ["A learned potential took the relaxation's first steps, and DFT finished it. No distortion of lower symmetry was looked for, except any that an order of spins or orbitals brings, so the crystal may be unstable against one.", "The values with spin–orbit coupling rest on a further run, with no atom moved and the spins started along c. All the others leave it out. In our tests on four compounds of Pb, formation energies lay 0.12 eV per atom below measured enthalpies on average without the coupling, and 0.03 below with it.", "The hull is built from a list of measured and predicted phases of these elements, in the same method. Most of those were relaxed by a learned potential and then loosely by DFT, which in a few left the potential's cell as it was.", "In our tests the cohesive energies of 22 transition metals missed by 0.4 eV per atom on average, and a compound carries its elements' errors in proportion.", "Without spin–orbit coupling, which lowers free atoms of Tl, Pb, Bi and Po, the cohesive energy is too high.", "A label such as Cs1 counts that element's sites, in the structure's order.", "The formation energy is relative to bcc Cs, fcc Pb, fcc Cu and F₂ molecules.", "Our list of phases has no other structure of this formula, so none was compared.", "Its gap is called direct or indirect in the zone of the magnetic cell, which is twice as large as the crystal's primitive cell and folds its bands.", "r²SCAN can choose the wrong magnetic order, or give one to a crystal that really has none."], "caution": "Some of these results are doubtful; see the notes after them.", "structure": {"cell": {"a": 11.178, "b": 6.535, "c": 7.977, "beta": 91.45}, "sites": [["Cs", "2a", 0, 0, 0], ["Cs", "4i", 0.3341, 0, 0.3382], ["Pb", "4i", 0.3325, 0, 0.8127], ["Cu", "2c", 0, 0, 0.5], ["F", "2b", 0, 0.5, 0], ["F", "4e", 0.25, 0.25, 0], ["F", "4i", 0.1422, 0, 0.6334], ["F", "8j", 0.0728, 0.2314, 0.3433]], "relaxed_in": "r²SCAN", "before_relaxation": {"source": "a calculated one from the Alexandria database", "space_group": "P-3m1", "cell": {"a": 6.568, "c": 8.065}, "sites": [["Cs", "1a", 0, 0, 0], ["Cs", "2d", "1/3", "2/3", 0.3381], ["Pb", "2d", "1/3", "2/3", 0.8126], ["Cu", "1b", 0, 0, 0.5], ["F", "3e", 0.5, 0, 0], ["F", "6i", 0.1506, 0.8494, 0.6499]]}}, "values": {"formation_energy_eV_per_atom": -2.581, "energy_above_hull_meV_per_atom": 21, "cohesive_energy_eV_per_atom": 3.88, "band_gap_eV": 1.03, "gap_is_direct": true, "least_direct_gap_eV": 1.03, "density_g_per_cm3": 5.97, "volume_Å3_per_atom": 19.42, "magnetic_order": "antiferromagnetic", "kind_of_order_is_decided_in_this_method": true, "net_moment_μB_per_formula_unit": 0.0, "formation_energy_with_spin_orbit_eV_per_atom": -2.534, "band_gap_with_spin_orbit_eV": 1.01, "dimensions_of_bonding": 3, "is_polar": false, "nearest_neighbours_Å": {"Cu–F": 1.89, "Pb–F": 2.37, "Cs–F": 3.19}, "neighbours": {"Cs1 and Cs2": "12 F at 3.19 to 3.36 Å [CsF₁₂ cuboctahedron]", "Pb": "6 F (1 at 2.37, 4 at 2.41 and 1 at 2.53 Å) [PbF₆ octahedron, angles 85 to 95°]", "Cu": "6 F (2 at 1.89 and 4 at 2.14 Å, the nearest two 180° apart) [CuF₆ octahedron, uneven bonds]", "F1 and F2": "2 Pb at 2.37 to 2.41 Å (180° apart) and 4 Cs at 3.24 to 3.31 Å", "F3": "1 Cu at 1.89 Å, 1 Pb at 2.53 Å (Cu–F–Pb 180°) and 4 Cs (1 at 3.23, 2 at 3.29 and 1 at 3.36 Å)", "F4": "1 Cu at 2.14 Å, 1 Pb at 2.41 Å (Cu–F–Pb 175°) and 4 Cs at 3.19 to 3.29 Å"}, "shortest_distances_of_other_pairs_Å": {"Cs–Pb": 3.79, "Cs–Cu": 3.96}, "lowest_mixture_of_other_formulas": [{"formula": "Cs2CuF4", "space_group": "Cmce", "share_of_atoms": 0.467, "formation_energy_eV_per_atom": -2.546, "structure_is_by_analogy": true}, {"formula": "CsPbF3", "space_group": "Pnma", "share_of_atoms": 0.333, "formation_energy_eV_per_atom": -2.709, "structure_is_by_analogy": true}, {"formula": "PbF2", "space_group": "Fm-3m", "share_of_atoms": 0.2, "formation_energy_eV_per_atom": -2.557, "structure_is_from": "the Materials Project"}], "energy_above_that_mixture_meV_per_atom": 21}, "notes_on_the_results": {"notes": ["The crystal's relaxation began in space group P-3m1 with 15 atoms in the primitive cell, and didn't keep that symmetry.", "Through its 6 F, Pb shares corners with 3 Pb (Pb–F–Pb 180°) and 3 Cu. Through its 6 F, Cu shares corners with 6 Pb. That count leaves out Cs.", "The CsPbF₃ in the mixture lies 12 meV per atom below a measured form, which is in space group Pm-3m (COD 1525673).", "Without a U, the gap in r²SCAN of a compound with moments on an open d shell can be several times too narrow."]}, "run_times": {"relaxation_and_ground_state": ["The learned potential PET-MAD, first guess at the structure, which DFT may not use (15 atoms): 10 s on 4 vCPUs (Intel Xeon).", "r²SCAN single point, 5 runs (15 atoms): from 10 s (5×5×5 k-mesh, light settings) to 21 s (144 k-points, spin-polarised, light settings) on 4 vCPUs (Intel Xeon), summing to 79 s.", "r²SCAN single point, 11 runs (spin-polarised): from 8 s (15 atoms, 150 k-points, light settings) to 52 s (30 atoms, 72 k-points) on 16 vCPUs, summing to 3.8 min.", "r²SCAN relaxation, 3 runs (spin-polarised): from 20 s (15 atoms, 144 k-points, 5 steps) to 41 s (30 atoms, 36 k-points, 7 steps) on 16 vCPUs (Intel Xeon), summing to 85 s.", "r²SCAN single point with band energies, 4 runs (30 atoms, spin-polarised): from 18 s (12 k-points, bands at 13 k-points) to 2.0 min (72 k-points, bands at 68 k-points) on 16 vCPUs (Intel Xeon), summing to 3.7 min.", "r²SCAN+SOC single point with band energies (30 atoms, 12 k-points, bands at 13 k-points): 1.9 min on 16 vCPUs (Intel Xeon).", "Together these used 3.0 vCPU-hours."]}}